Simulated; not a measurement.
{"formula": "Sc2CrAuC", "space_group": "P4/mmm", "property": "magnetocrystalline anisotropy and orbital moments", "method": {"name": "r²SCAN with spin–orbit coupling, in the projected form, by second variation, summed by tetrahedra", "program": "dft", "known_error": "On 20 ferromagnetic metals in our tests, given their measured structures and orders, it had the measured easy direction for 16 and the anisotropy constant within a factor of two for 10, but another order can reverse its sign. r²SCAN has no unique form for spins that can tilt. On 60 random magnets with small cells, in the DFT code but with smearing, older PAW data and coarser k-meshes, the spin–orbit part in its multicollinear form, which we trust less, differed from the projected form's by a median of 21%, and had the other sign for 6. In the projected form, second variation came within 10% of self-consistent runs for 56 of the 58 of those that had both."}, "notes": ["With so heavy an element, second variation can be a third off a self-consistent result.", "The anisotropy is for 0 K, and includes the dipolar energy. We haven't tested the orbital moments against measurements.", "The remaining notes are on the crystal's structure and ground state.", "r²SCAN puts the magnetic metals Cr, Fe and Co too low in energy beside many of their compounds, so one that has been made can seem unstable, most of all where that element is among its competing phases.", "r²SCAN can give a metal moments that are too large, or that the real one lacks, and can choose the wrong order."], "structure": {"cell": {"a": 4.574, "c": 3.855}, "sites": [["Sc", "2e", 0, 0.5, 0.5], ["Cr", "1a", 0, 0, 0], ["Au", "1c", 0.5, 0.5, 0], ["C", "1b", 0, 0, 0.5]], "relaxed_in": "r²SCAN", "starting_structure": "a calculated one from the Alexandria database"}, "values": {"anisotropy_constant_MJ_per_m3": -11.5, "anisotropy_energy_meV_per_magnetic_atom": -5.8, "easy_plane_at_right_angles_to": "c", "direction_is_clear_of_the_k_point_error": true, "field_that_turns_it_out_of_the_plane_T": 82, "spin_magnetisation_T": 0.35, "orbital_moments_μB": {"spins along c": {"Sc": -0.008, "Cr": -0.011, "Au": 0.037}, "spins along a": {"Sc": 0.006, "Cr": -0.041, "Au": 0.025}}}, "ground_state": {"method": "r²SCAN", "program": "dft", "energy_above_hull_meV_per_atom": 21, "magnetic_order": "ferromagnetic"}, "notes_on_the_results": {"notes": ["Spin–orbit coupling is added to the collinear state by second variation. In r²SCAN the spin moments within atomic spheres are Sc −0.04, Cr 2.21, C −0.17 μB.", "The spins lie in the plane at right angles to c. Along c they cost 5.81 meV per magnetic atom more, so K = −11.53 MJ/m³, to within about 0.23 from the k-points and how they are summed.", "In meV per magnetic atom, the energy along a less that along c is made of −5.76 from spin–orbit coupling in second variation with smearing, −0.04 from removing the smearing and +0.00 from the dipolar fields between the atoms (without a sample's shape). Half the change in each element's spin–orbit energy is Sc −0.01, Cr −0.14, Au −5.52, C +0.00. That splits what two elements cause together equally between them, and would add up to the first part if second order were exact.", "Orbital moments are means over a site's atoms, projected on orthogonalised (Löwdin) atomic orbitals, in second variation, and positive where parallel to the atom's spin.", "As a magnet it has no easy axis, and so no magnetic hardness.", "The dipolar part is summed over the spin density of the run without spin–orbit coupling. It leaves out each atom's field on itself, taking an atom to be all the points that lie nearest to it. With touching spheres as the atoms, it would be −0.02 meV per magnetic atom, in place of +0.00.", "In its projected form, r²SCAN sees the spin density only along the direction that is being tested, so a tilt of the spins away from that direction has no exchange field.", "The finest k-mesh has 4,000 points. The directions' energies are summed on it by tetrahedra, which have no smearing but converge more slowly with the k-mesh. The density, the spin and orbital moments and the elements' shares have a Gaussian smearing of 0.1 eV. The PAW data and the cutoff, of 528 eV, are the defaults of the DFT code."]}, "run_times": {"this_property": ["r²SCAN single point (5 atoms, 500 k-points, spin-polarised): 16 s on 4 vCPUs (Intel Xeon).", "NumPy and SciPy, dipolar sum over the spin density: 3 s on 4 vCPUs (Intel Xeon).", "r²SCAN single point with force-theorem magnetic anisotropy, continued from the converged state (5 atoms, 500 k-points, 4,000-point k-mesh for the non-self-consistent bands, spin-polarised): 1.7 min on 4 vCPUs (Intel Xeon).", "Together these used 8.2 vCPU-minutes."]}}